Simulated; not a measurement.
{"formula": "LiBa2ReN4", "space_group": "P2_1/m", "property": "point defect", "of": {"defect": "C on N's site", "site": ["N", "2e", 0.3793, 0.25, 0.6343]}, "method": {"name": "r²SCAN supercell at one k-point, searched from several starting structures in PBEsol, relaxed in VASP, given its energies by single points in our DFT code, corrected for its size, and set against HSE06's band edges", "program": "VASP 6.6.1 for the supercells' structures, with our DFT code for their energies, our DFT code for the band edges and the permittivity, and pydefect 0.10.1 for the correction", "known_error": "Twenty-four acceptors' levels were 0.26 eV from measured ones on average, and mostly too deep, and localised holes were up to 0.8 eV too deep; formation energies were 0.5 eV off for Schottky and Frenkel pairs, nearly all in halides, and a like calculation of neutral oxygen vacancies was 0.8 eV off. All those tests but the oxygen vacancies' had VASP's energies for the supercells, and not our DFT code's. The cells weren't relaxed again in our DFT code, which would usually change the energies only slightly."}, "notes": ["The remaining notes are on the crystal's structure and ground state.", "The gap in r²SCAN is typically 20 to 30% too narrow, by our tests."], "caution": "Some of these results are doubtful; see the notes after them.", "structure": {"cell": {"a": 6.54, "b": 6.002, "c": 7.485, "beta": 109.71}, "sites": [["Li", "2e", 0.15, 0.25, 0.3644], ["Ba", "2e", 0.6912, 0.25, 0.4217], ["Ba", "2e", 0.7647, 0.25, 0.946], ["Re", "2e", 0.2073, 0.25, 0.7861], ["N", "2e", 0.3727, 0.25, 0.0337], ["N", "2e", 0.3793, 0.25, 0.6343], ["N", "4f", 0.032, 0.0077, 0.7347]], "relaxed_in": "r²SCAN", "starting_structure": "a calculated one from the Materials Project"}, "values": {"host_band_gap_eV": 2.82, "stable_charges": null, "transition_levels": [{"charges": "+3/0", "above_valence_band_eV": null, "below_conduction_band_eV": null}, {"charges": "0/-1", "above_valence_band_eV": null, "below_conduction_band_eV": null}], "formation_energy_with_fermi_level_at_valence_band_top_eV": {"+3": null, "+2": null, "+1": null, "0": 1.75, "-1": 3.08}, "formation_energy_with_fermi_level_in_mid_gap_eV": 1.67, "growth_for_these_energies": {"favours_the_defect": "most", "chemical_potentials_from_elements_at_0_K_eV": {"C": -0.23, "N": -2.0}, "in_equilibrium_with": ["elemental Ba", "solid Ba₂C₃ from our own calculations", "solid Li₄C₃ from OQMD", "solid Re₂C from the Materials Project"]}, "unpaired_electrons": {"+3": null, "0": 1, "-1": 0}}, "ground_state": {"method": "r²SCAN", "program": "our DFT code", "energy_above_hull_meV_per_atom": 0, "magnetic_order": "none"}, "notes_on_the_results": {"notes": ["Charges from +3 to −1 were calculated, in a supercell of 64 atoms whose images lie 10.1 Å apart. There, at one mean-value k-point, away from Γ, VASP relaxed 20 defect structures with PBEsol, and then, with r²SCAN, the best at each charge that the defect held. A relaxation stops, often at its first step in the second functional, once it is predicted to gain under 4 meV more in the first or 8 meV in the second, and that gain is counted. One that runs out of steps may have up to 50 meV left. The size correction (after Kumagai and Oba) uses a static permittivity of 12.5 to 14.1 by axis. Of three sites it is on the one that is lowest at a charge of −1, by 0.02 and 0.13 eV in PBEsol. Its other charges were started only there, and on another site its levels may differ.", "Aligned by the mean electrostatic potential, HSE06's valence-band top lies 0.46 eV below r²SCAN's, and its conduction-band bottom 0.23 eV above r²SCAN's, whose gap is 2.13 eV with the supercell's settings. These values leave out spin–orbit coupling, which hardly changes the ground state's gap. Unless it is said below, a deep level stays put while those edges move, so its depth changes by that edge's shift.", "The formation energies and levels are from single points in our DFT code with r²SCAN, at the same k-point, on the structures that VASP relaxed: the perfect cell's and the defect's at charges of +3, +2, +1, 0 and −1, and also as the trapped hole distorts it. The elements' energies are our DFT code's too, as the chemical potentials are. The structures, the spins, the orbitals that decide which states count and the relaxation that follows a capture are VASP's. So are r²SCAN's own gap and band edges above, and the energy by which the perfect crystal traps a carrier, which therefore compares only roughly with the energies here.", "The level (+3/0) isn't settled, since if the localised hole comes out too deep, it comes out too near the valence band. At the level (0/−1) the hole is localised on and around one C (one with 4 Ba, 1 Li and 1 Re neighbours). Its energy is taken from the orbital that it empties, in the distorted cell with that orbital filled, since r²SCAN would spread it out, and moves with the valence-band top from r²SCAN to HSE06. In our tests holes that spread this far over their neighbours came out 0.2 to 0.3 eV too deep in a cell of the usual size.", "At a charge of −1, it has 1 Re at 1.88 Å, 1 Li at 2.09 Å and 1 Ba at 2.78 Å, where N had 1 Re at 1.85 Å, 1 Li at 2.07 Å and 1 Ba at 2.80 Å. At a charge of +3, it has 1 N at 1.26 Å, where N had 1 Re at 1.85 Å and 1 Li at 2.07 Å (of which 1 Li is now 3.00 Å away and 1 Re is now 2.20 Å away), and lies 0.3 Å off the site, and one N atom has moved 1.6 Å towards the defect's site. At a charge of 0 the defect has the localised hole. 33% of its orbital is on one C, with 24% on one N and 9% on one Ba nearby. The C's bond to Re, of 1.88 Å, lengthens by 0.03 Å, its bond to Li, of 2.09 Å, lengthens by 0.05 Å, and its 4 bonds to Ba, of 2.78 to 3.00 Å, lengthen by between 0.03 and 0.06 Å.", "At a charge of +1 it or the atoms near it can rearrange, but the best such structure that was found didn't come out stable: it has 1 N at 1.27 Å, where N had 1 Re at 1.85 Å and 1 Li at 2.07 Å (of which 1 Li is now 2.32 Å away and 1 Re is now 2.13 Å away), and lies 0.8 Å off the site, and one N atom has moved 1.2 Å towards the defect's site.", "The following capture's numbers are only for information, and aren't settled, since the carrier is loosely trapped, and in GaN such a one's emission came out 0.8 eV too low. At a charge of 0 the defect can capture an electron from the conduction-band bottom, which frees 1.49 eV. The atoms then move, and give 0.42 eV to phonons, so the emission peaks at 1.07 eV. Of that relaxation, 0.22 eV is the correction for the cell's size, mostly for the ions' polarisation beyond it. The motion and its forces are only those within the cell. By the forces that set off that motion, the phonons' mean energy is 57 meV. That makes the band 0.36 eV wide at half its height in the cold, and 0.40 eV at 300 K. The classical barrier to capture and the Huang–Rhys factor are too sensitive to the small forces that were left on the initial structure to be given. Any error in HSE06's gap passes into these energies. Stiff modes rule the phonons' mean energy, so a Huang–Rhys factor made from it would be a lower bound. In our tests in GaN, this method's emission peaks were 0.15 to 0.9 eV too low.", "Where this defect's charge is +3 or +2, an atom has left its site, or a carrier lies some way off, so the defect has no clear centre. The size correction's point charge is then put at whichever of several places, among the defect's parts, makes the correction largest. One point charge describes so extended a defect only roughly, so those energies and their levels are less sure.", "By this method a hole also traps itself in the perfect crystal, by perhaps 0.25 eV, so no more than the rest of its depth binds it to the defect.", "N₂ is taken as no richer than at 1000 K and 1 bar, and all else is at 0 K. With the Fermi level near enough to the valence-band top its energy may be below zero, and if so it would form until it had pushed the Fermi level back.", "The size correction reaches 1.5 eV, so the energy at a charge of +3 is less sure. Only the nearest neighbours are listed, so longer bonds may be left out. HSE06 often makes so wide a gap too narrow, by a few tenths of an eV or, in the widest, by over 2 eV, so levels may lie further from one edge or both than is given, and one just inside the true gap may be missed. The edges' error also passes into the formation energies of charged states, and of those with a shallow or localised carrier.", "At one or more charges, the potentials at the distant atoms, on which the correction for the supercell's size is aligned, disagree among themselves. So that correction is unusually uncertain there, and the values that it's likeliest to spoil aren't given.", "With two or more holes, this defect may have a lower structure than the search found, since the atoms around it can then bond or move in more ways than were tried. So the values that this is likeliest to change aren't given, and the others are for the structures that were found."]}, "run_times": {"this_property": ["Our DFT code, r²SCAN single point (16 atoms, 36 k-points): 10 s on 4 vCPUs (AMD EPYC).", "Our DFT code, HSE06 single point with band energies (16 atoms, 36 k-points, bands at 2 k-points): 1.7 min on 16 vCPUs (AMD EPYC).", "Our DFT code, r²SCAN single point with band energies (16 atoms, 80 k-points, bands at 4 k-points): 13 s on 4 vCPUs (AMD EPYC).", "Our DFT code, r²SCAN DFPT Γ-point phonons, permittivity and Born charges with their ground state (16 atoms, 60 k-points, further k-points of its own for the field's response): 42 s on 16 vCPUs (AMD EPYC).", "pydefect, finite-size charge corrections, 31 runs: 2 to 4 s each on 4 vCPUs (Intel Xeon), summing to 67 s.", "Our DFT code, r²SCAN single point, 7 runs (64 atoms, 1 k-point): from 26 s (charged cell) to 3.5 min (spin-polarised) on 4 vCPUs (Intel Xeon), summing to 11 min.", "Our DFT code, r²SCAN single point with band energies (16 atoms, 80 k-points, bands at 14 k-points): 26 s on 4 vCPUs (Intel Xeon).", "Its runs, timed or not, include those on the perfect crystal, and any on an element, but not those behind its hull of competing phases."]}}